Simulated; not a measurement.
{"title": "The residual resistivity of Mo (bcc) with V on sites of Mo, 6.0 for each 100 of all its sites", "composition, at.%": {"Mo": 94.0, "V": 6.0}, "the perfect crystal": "Mo (bcc), Im-3m (229)", "series": ["The residual resistivity of Mo (bcc) with V on sites of Mo", "The residual resistivity of Mo (bcc) with defects, about 6 for each 100 of all the crystal's sites", "The residual resistivity of metals with V on sites of the host, about 6 for each 100 of all the crystal's sites"], "method": "The Kubo–Greenwood formula, summed by our own script on the levels and velocities of plane-wave PAW DFT in VASP 6.6.1, in r²SCAN, PBEsol and LDA, all on structures that PBEsol relaxed at 400 eV on 2×2×2 k-points. Each method has one self-consistent run on each cell, on 8 other inequivalent k-points, at 400 eV, with a Gaussian smearing of 0.1 eV and the PBE PAW datasets V_pv and Mo. These cells have no spin, since PBEsol, begun with parallel moments, had kept none over 0.15 μB by the end of its relaxation, though its iterations can lose weak ones. A periodic cell conducts perfectly by itself, so each one's conductivity, as a mean over directions, was summed with an added scattering rate η of 0.1 to 0.5 eV (a Lorentzian's half width), and fitted to 1/(ρ + aη) + cη. The result is the cells' mean ρ, and the extrapolation is our own. The atoms are at rest, so it leaves out phonons, as well as grain boundaries, surfaces, spin–orbit coupling and localisation beyond the cell.", "structures found by": "Three supercells of different shapes each had 200 Mo sites. In each, 12 random Mo atoms were replaced by V. Each cell was shaken and relaxed on the learned potential PET-MAD, and PBEsol then relaxed its atoms and its cell. The disorder is frozen in, and wasn't annealed. We didn't calculate whether the crystal would hold so much, or would hold it in this form, so a real film may instead have other defects, clusters or a second phase.", "our tests": "We compared about 680 of our results with about 3 defects for each 100 sites, in PBEsol, with the dilute limit by another method and program, which they needn't match exactly. In hosts with ample carriers, about 530 defects with no spin gave a median of 0.99 times that limit, with four fifths between 0.78 and 1.22 times, and all between 0.3 and 2.5. Another 70 weak scatterers, whose limit is under 5 µΩ·cm, gave 0.8 to 2.3 times, and 34 that were run with spin 0.2 to 1.9. In semimetals and other hosts with few carriers, 46 gave 0.1 to 3.3 times. That leaves out the cases that we call unresolved and ten whose guests lay in another place, and no larger amount was compared. The functionals share these errors, so their spread is no bound on them.", "lab check": "This method narrowly passed its lab check on crystals. r²SCAN (or PBEsol, for three with moments) was off by a factor of 1.32 on average, where our limit for passing is 1.35, against the measured residual resistivities of 21 crystals with 2 to 26% of vacancies or solutes. It gave 0.6 to 1.3 times the measured value, but 3.5 times for one nitride whose perfect crystal is unstable. It put in the right order all ten pairs that differ only in amount, and whose measured values differ by over 20%. None had interstitials or exchanged atoms, and none was of NiAl, TiN, Ru, Mo, Rh or Ir.", "doubts": ["Some of these results are doubtful; see the notes after them."], "results": {"r²SCAN": {"the residual resistivity, in µΩ·cm": 1.5, "the same from each cell alone, µΩ·cm": [1.7, 1.5, 1.4], "the same from η of 0.2 to 0.6 eV, µΩ·cm": 1.8, "the same for the perfect crystal, which should give zero, µΩ·cm": 0.1, "states at the Fermi level, per eV and atom": 0.48, "the perfect crystal's states there": 0.52}, "PBEsol": {"the residual resistivity, in µΩ·cm": 1.5, "the same from each cell alone, µΩ·cm": [1.6, 1.4, 1.3], "the same from η of 0.2 to 0.6 eV, µΩ·cm": 1.8, "the same for the perfect crystal, which should give zero, µΩ·cm": 0.1, "states at the Fermi level, per eV and atom": 0.52, "the perfect crystal's states there": 0.57}, "LDA": {"the residual resistivity, in µΩ·cm": 1.4, "the same from each cell alone, µΩ·cm": [1.5, 1.4, 1.2], "the same from η of 0.2 to 0.6 eV, µΩ·cm": 1.7, "the same for the perfect crystal, which should give zero, µΩ·cm": 0.1, "states at the Fermi level, per eV and atom": 0.53, "the perfect crystal's states there": 0.57}}, "the methods' range, as % of their mean": 7, "the resistivity over the number of defects for each 100 of all the sites, µΩ·cm": {"r²SCAN": 0.25, "PBEsol": 0.25, "LDA": 0.23}, "each element's rough share of the states at the Fermi level within the atoms' spheres, in r²SCAN, %": {"Mo": 93, "V": 7}, "the relaxed cells, in PBEsol": {"density, g/cm³": 10.3, "the perfect crystal's density, g/cm³": 10.5, "swelling over the perfect crystal with as many sites, % by volume (unsure by 0.5 points or more)": -1.0, "the largest principal strain of any cell against the perfect crystal, at equal volumes, % (unsure by up to 2 points)": 0.1, "rms move of the atoms from their sites, Å": 0.02, "shortest and typical distance from an atom of the first element to the nearest of the second, Å": {"V–V": [2.68, 3.17], "V–Mo": [2.65, 2.66], "Mo–Mo": [2.65, 2.68]}}, "the first cell": {"vectors, Å": [[-3.107, -6.219, -12.44], [3.116, -12.431, 6.214], [-14.027, -1.549, 4.673]], "atoms, Å": [["V", -4.67, -17.09, -4.67], ["V", -7.79, -17.09, 1.56], ["V", -1.55, -13.98, -1.55], ["V", 0.0, -12.43, 0.0], ["V", -9.35, -9.3, 0.0], ["V", -9.35, -6.23, 0.01], ["V", -9.36, -12.43, 6.22], ["V", -1.55, -4.66, -1.54], ["V", 0.0, -9.32, 3.11], ["V", -4.67, -7.77, 4.66], ["V", -1.56, -4.67, 1.54], ["V", -10.91, -4.66, 4.66], ["Mo", -9.34, -18.65, -3.11], ["Mo", -7.77, -17.1, -4.67], ["Mo", -6.22, -15.54, -6.23], ["Mo", -6.22, -18.64, -3.12], ["Mo", -3.12, -15.55, -6.23], ["Mo", -1.57, -14.0, -7.79], ["Mo", -1.57, -17.1, -4.67], ["Mo", -14.02, -13.99, -4.67], ["Mo", -12.47, -12.43, -6.23], ["Mo", -14.03, -17.09, -1.55], ["Mo", -12.47, -15.54, -3.11], ["Mo", -10.9, -13.98, -4.67], ["Mo", -9.34, -12.44, -6.23], ["Mo", -7.79, -10.9, -7.78], ["Mo", -6.22, -9.34, -9.34], ["Mo", -4.67, -7.79, -10.89], ["Mo", -12.47, -18.64, 0.0], ["Mo", -10.9, -17.1, -1.55], ["Mo", -9.34, -15.54, -3.11], ["Mo", -7.78, -13.99, -4.68], ["Mo", -6.23, -12.45, -6.23], ["Mo", -4.67, -10.88, -7.8], ["Mo", -3.12, -9.34, -9.35], ["Mo", -7.78, -17.09, -1.54], ["Mo", -6.22, -15.55, -3.12], ["Mo", -4.67, -14.01, -4.67], ["Mo", -3.11, -12.44, -6.23], ["Mo", -1.55, -10.89, -7.78], ["Mo", -4.67, -17.1, -1.58], ["Mo", -3.11, -15.54, -3.12], ["Mo", -1.55, -13.99, -4.66], ["Mo", 0.0, -15.53, -3.11], ["Mo", -15.57, -9.34, -6.23], ["Mo", -14.02, -7.78, -7.77], ["Mo", -14.02, -10.88, -4.68], ["Mo", -12.47, -9.33, -6.22], ["Mo", -10.9, -7.77, -7.77], ["Mo", -14.02, -13.99, -1.55], ["Mo", -12.46, -12.43, -3.11], ["Mo", -10.9, -10.88, -4.66], ["Mo", -9.35, -9.33, -6.22], ["Mo", -7.78, -7.78, -7.77], ["Mo", -6.23, -6.21, -9.34], ["Mo", -12.46, -15.54, 0.01], ["Mo", -10.9, -13.99, -1.55], ["Mo", -9.34, -12.43, -3.11], ["Mo", -7.78, -10.88, -4.66], ["Mo", -6.23, -9.33, -6.22], ["Mo", -4.67, -7.77, -7.78], ["Mo", -3.11, -6.22, -9.34], ["Mo", -10.89, -17.09, 1.56], ["Mo", -9.34, -15.54, 0.01], ["Mo", -7.78, -13.99, -1.56], ["Mo", -6.23, -12.43, -3.11], ["Mo", -4.67, -10.89, -4.67], ["Mo", -3.11, -9.33, -6.22], ["Mo", -1.55, -7.77, -7.78], ["Mo", -6.23, -15.55, 0.01], ["Mo", -4.65, -13.99, -1.55], ["Mo", -3.1, -12.44, -3.1], ["Mo", -1.55, -10.88, -4.66], ["Mo", -3.1, -15.53, -0.01], ["Mo", 0.0, -12.44, -3.09], ["Mo", 0.0, -15.51, -0.01], ["Mo", -14.02, -7.77, -4.66], ["Mo", -12.46, -6.21, -6.21], ["Mo", -14.02, -10.87, -1.55], ["Mo", -12.46, -9.32, -3.1], ["Mo", -10.9, -7.75, -4.66], ["Mo", -9.35, -6.21, -6.21], ["Mo", -12.47, -12.43, 0.01], ["Mo", -10.89, -10.87, -1.54], ["Mo", -9.35, -9.32, -3.09], ["Mo", -7.79, -7.77, -4.66], ["Mo", -6.23, -6.21, -6.22], ["Mo", -4.67, -4.65, -7.78], ["Mo", -12.48, -15.52, 3.13], ["Mo", -10.91, -13.98, 1.56], ["Mo", -9.34, -12.41, 0.01], ["Mo", -7.79, -10.86, -1.54], ["Mo", -6.23, -9.32, -3.1], ["Mo", -4.67, -7.77, -4.66], ["Mo", -3.11, -6.21, -6.22], ["Mo", -9.34, -15.55, 3.11], ["Mo", -7.79, -14.0, 1.56], ["Mo", -6.22, -12.43, 0.0], ["Mo", -4.67, -10.88, -1.55], ["Mo", -3.11, -9.33, -3.1], ["Mo", -1.55, -7.77, -4.66], ["Mo", -6.24, -15.54, 3.1], ["Mo", -4.67, -13.98, 1.55], ["Mo", -3.08, -12.44, -0.01], ["Mo", -1.54, -10.9, -1.54], ["Mo", -14.02, -10.87, 1.57], ["Mo", -1.54, -13.97, 1.53], ["Mo", 1.55, -13.97, 1.54], ["Mo", -15.58, -6.21, -3.1], ["Mo", -14.01, -7.76, -1.55], ["Mo", -12.45, -6.21, -3.11], ["Mo", -12.45, -9.31, 0.01], ["Mo", -10.89, -7.76, -1.53], ["Mo", -9.35, -6.2, -3.1], ["Mo", -7.8, -4.66, -4.67], ["Mo", -12.47, -12.43, 3.13], ["Mo", -10.9, -10.87, 1.56], ["Mo", -7.8, -7.76, -1.53], ["Mo", -6.23, -6.21, -3.1], ["Mo", -4.67, -4.66, -4.66], ["Mo", -10.91, -13.97, 4.68], ["Mo", -9.35, -12.43, 3.13], ["Mo", -7.79, -10.87, 1.55], ["Mo", -6.24, -9.32, 0.01], ["Mo", -4.67, -7.77, -1.54], ["Mo", -3.1, -6.21, -3.1], ["Mo", -1.55, -4.65, -4.65], ["Mo", -9.35, -15.52, 6.22], ["Mo", -7.8, -13.98, 4.67], ["Mo", -6.23, -12.43, 3.11], ["Mo", -4.66, -10.87, 1.55], ["Mo", -3.11, -9.32, 0.0], ["Mo", -1.55, -7.76, -1.55], ["Mo", -4.67, -13.98, 4.67], ["Mo", -3.11, -12.43, 3.11], ["Mo", -1.53, -10.87, 1.56], ["Mo", 0.0, -9.34, 0.02], ["Mo", -1.55, -13.98, 4.66], ["Mo", 0.01, -12.41, 3.09], ["Mo", 1.56, -10.87, 1.55], ["Mo", -14.02, -4.65, -1.54], ["Mo", -14.02, -7.75, 1.57], ["Mo", -12.45, -6.21, 0.01], ["Mo", -10.9, -4.67, -1.55], ["Mo", -12.46, -9.32, 3.12], ["Mo", -10.89, -7.76, 1.55], ["Mo", -7.79, -4.67, -1.54], ["Mo", -6.23, -3.11, -3.11], ["Mo", -10.9, -10.88, 4.67], ["Mo", -9.35, -9.32, 3.1], ["Mo", -7.81, -7.77, 1.54], ["Mo", -6.24, -6.21, 0.0], ["Mo", -4.65, -4.66, -1.55], ["Mo", -3.1, -3.11, -3.1], ["Mo", -10.9, -13.98, 7.77], ["Mo", -7.8, -10.88, 4.67], ["Mo", -6.22, -9.31, 3.12], ["Mo", -4.67, -7.77, 1.57], ["Mo", -3.1, -6.2, 0.0], ["Mo", -7.8, -13.98, 7.77], ["Mo", -6.25, -12.43, 6.22], ["Mo", -4.67, -10.86, 4.66], ["Mo", -3.11, -9.32, 3.11], ["Mo", -1.55, -7.76, 1.56], ["Mo", -0.01, -6.2, 0.0], ["Mo", -3.11, -12.42, 6.22], ["Mo", -1.55, -10.87, 4.67], ["Mo", -0.01, -12.42, 6.22], ["Mo", 1.55, -10.87, 4.65], ["Mo", -14.03, -4.66, 1.57], ["Mo", -12.47, -6.21, 3.12], ["Mo", -10.9, -4.67, 1.56], ["Mo", -9.35, -3.12, 0.01], ["Mo", -12.48, -9.32, 6.23], ["Mo", -10.91, -7.75, 4.67], ["Mo", -9.36, -6.21, 3.1], ["Mo", -7.8, -4.67, 1.55], ["Mo", -6.23, -3.11, 0.0], ["Mo", -10.92, -10.88, 7.77], ["Mo", -9.36, -9.33, 6.22], ["Mo", -7.78, -7.77, 4.66], ["Mo", -6.23, -6.22, 3.12], ["Mo", -4.66, -4.66, 1.55], ["Mo", -3.1, -3.12, 0.0], ["Mo", -1.56, -1.56, -1.56], ["Mo", -9.36, -12.43, 9.32], ["Mo", -7.8, -10.88, 7.76], ["Mo", -6.23, -9.31, 6.21], ["Mo", -3.12, -6.22, 3.11], ["Mo", 0.0, -3.12, -0.01], ["Mo", -1.57, -7.78, 4.65], ["Mo", -0.01, -6.22, 3.1], ["Mo", -12.46, -3.12, 3.12], ["Mo", -12.48, -6.21, 6.21], ["Mo", -9.36, -3.11, 3.12], ["Mo", -7.79, -1.56, 1.56], ["Mo", -7.81, -4.66, 4.66], ["Mo", -6.24, -3.11, 3.11], ["Mo", -4.67, -1.54, 1.55], ["Mo", 3.11, -12.43, 6.21]]}, "notes_on_the_results": {"doubts": ["In PBEsol and LDA a higher range of η moves the value by over 20%."]}, "run_times": ["relaxations with the learned potential PET-MAD, and not DFT, 4 runs (200 atoms): 18 to 41 s each on 4 vCPUs (AMD EPYC).", "PBEsol test for moments, in VASP, 3 runs (200 atoms): 2,164 to 3,620 s each on 32 vCPUs (AMD EPYC).", "PBEsol relaxation, in VASP, 8 runs (200 atoms): 428 to 2,889 s each on 32 vCPUs (AMD EPYC, Intel Xeon).", "r²SCAN single point with optical matrix elements, in VASP, 6 runs (200 atoms): 2,181 to 2,953 s each on 32 vCPUs (AMD EPYC, Intel Xeon).", "PBEsol single point with optical matrix elements, in VASP, 6 runs (200 atoms): 1,168 to 2,766 s each on 32 vCPUs (AMD EPYC).", "LDA single point with optical matrix elements, in VASP, 6 runs (200 atoms): 1,130 to 5,012 s each on 32 vCPUs (AMD EPYC)."]}